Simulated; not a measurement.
{"formula": "Sr4SeS3", "space_group": "C2/m", "property": "point defect", "of": {"defect": "Sr vacancy", "site": ["Sr", "4i", 0.3714, 0, 0.129]}, "method": {"name": "HSE06 supercell at one k-point, with the atoms held where r²SCAN+rVV10 left them after a search in PBEsol, and corrected for its size", "program": "VASP 6.6.1, with our DFT code for the band gap and the permittivities, and pydefect 0.10.1 for the correction", "known_error": "This sort of defect wasn't checked systematically, but donors' levels deeper than 0.1 eV were 0.3 eV from measured ones on average, and anion vacancies' 0.5 eV; it binds localised holes less deeply than our study in r²SCAN, by up to 2 eV in the widest gaps."}, "notes": ["The remaining notes are on the crystal's structure and ground state.", "The gap in r²SCAN+rVV10 is typically 20 to 30% too narrow, by our tests."], "caution": "Some of these results are doubtful; see the notes after them.", "values": {"stable_charges": null, "transition_levels": null}, "structure": {"cell": {"a": 14.241, "b": 4.293, "c": 7.44, "beta": 100.04}, "sites": [["Sr", "4i", 0.1255, 0, 0.3804], ["Sr", "4i", 0.3714, 0, 0.129], ["Se", "2a", 0, 0, 0], ["S", "2d", 0, 0.5, 0.5], ["S", "4i", 0.2514, 0, 0.7491]], "relaxed_in": "r²SCAN+rVV10", "starting_structure": "a calculated one from the Materials Project"}, "ground_state": {"method": "r²SCAN+rVV10", "program": "our DFT code", "energy_above_hull_meV_per_atom": 5, "magnetic_order": "none"}, "notes_on_the_results": {"notes": ["Charges from +4 to −2 were calculated, in a supercell of 48 atoms whose images lie 11.4 Å apart. There, at one mean-value k-point, away from Γ, VASP relaxed 54 defect structures with PBEsol, and then, with r²SCAN+rVV10, the best at each charge that the defect held. A relaxation stops, often at its first step in the second functional, once it is predicted to gain under 4 meV more in the first or 8 meV in the second, and that gain is counted. One that runs out of steps may have up to 50 meV left. The size correction (after Kumagai and Oba) uses a static permittivity of 10.3. Of two sites it is on the one that is lowest at a charge of −2, by 0.01 eV in PBEsol. Its other charges were started only there, and on another site its levels may differ.", "VASP then ran HSE06 on eight of the defect's structures and on the perfect cell, with the atoms held. Those are the states that were stable in r²SCAN or might become so, and the hybrid hasn't tested any other charge. The valence-band top is the perfect cell's highest level, moved by r²SCAN's step from its k-point to the true top, and the gap of 3.3 eV is HSE06's by our DFT code.", "Its levels in HSE06 aren't settled, since not every run finished soundly.", "Counting from the valence-band top, the study from r²SCAN+rVV10's energies, in the same gap, has (+2/−1) unsettled at 0.59 eV; (−1/−2) at 1.09 eV. That study's energy at a charge of −1 isn't plain r²SCAN's, whose self-interaction tends to spread a carrier. The trapped hole's energy is taken from its orbital, as calculated in the same structure without that carrier.", "These further numbers aren't settled. By HSE06's own states, at +4, +3, +2, +1, 0, −1 and −2, the metastable (−1/−2) lies 0.61 eV above the valence-band top, and (+2/−2) lies 0.80 eV above the valence-band top."]}, "run_times": {"this_property": ["Our DFT code, r²SCAN single point, 2 runs (8 atoms): 8 s (48 k-points) and 12 s (200 k-points) on 4 vCPUs (AMD EPYC).", "Our DFT code, r²SCAN single point with band energies, 3 runs (8 atoms, 48 k-points): from 8 s (bands at 15 k-points) to 19 s (bands at 97 k-points) on 4 vCPUs (AMD EPYC), summing to 37 s.", "Our DFT code, HSE06 single point (8 atoms, 48 k-points): 23 s on 16 vCPUs (AMD EPYC).", "Our DFT code, r²SCAN single point with band energies (8 atoms, 80 k-points, bands at 4 k-points): 8 s on 4 vCPUs (AMD EPYC 9R45).", "Our DFT code, r²SCAN DFPT Γ-point phonons, permittivity and Born charges with their ground state (8 atoms, 48 k-points, further k-points of its own for the field's response): 2.2 min on 4 vCPUs (Intel Xeon Platinum 8488C).", "pydefect, finite-size charge corrections, 60 runs: 1 to 3 s each on 4 vCPUs, summing to 2.1 min.", "Its runs, timed or not, include those on the perfect crystal, and the semilocal search for the defect's structures."]}}